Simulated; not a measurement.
{"formula": "K2CdUS4", "space_group": "P2/m", "property": "magnetic ground state among collinear orders", "method": {"name": "r²SCAN+rVV10", "program": "dft", "known_error": "On compounds of Ce, Yb and the actinides in our tests, it told rightly whether a magnet has a net moment or is an antiferromagnet in 29 of 41, and gave moments to 30 of 43 that have no magnetic order. Its competing phases and elements may have used any of our builds. Put on one zero, their energies agreed within 0.13 meV per atom in nine of ten, but about one magnetic run in fifty ended in another state."}, "notes": ["The moments are spins alone, and a site's is that within a sphere whose radius is about 0.4 of its atom's shortest bond.", "A label such as S1 counts that element's sites, in the structure's order.", "The values with spin–orbit coupling rest on a further run, with no atom moved and the spins started along c. All the others leave it out. A small change in an actinide's spin doesn't show that the coupling matters little.", "A partly filled 5f shell has several states in r²SCAN, and a calculation can end in one that is up to 0.1 eV per atom above the lowest, with another gap and another ranking of the magnetic orders.", "The moments on uranium are the spins alone, without the orbital moment, which opposes the spin and is usually as large or larger. The real moments on uranium, and their order, may be quite different, or they may vanish.", "r²SCAN puts the filled 5f levels of uranium too high and the empty ones too low, so the real gap may be much wider than r²SCAN's.", "The ground state's two gaps alone don't show whether spin–orbit coupling has inverted the bands.", "With spin–orbit coupling a gap in r²SCAN+rVV10 is usually too narrow, unless the bands are inverted, so it needn't be nearer the real one than the gap without."], "caution": "Some of these results are doubtful; see the notes after them.", "structure": {"cell": {"a": 6.8, "b": 4.071, "c": 7.682, "beta": 108.54}, "sites": [["K", "1a", 0, 0, 0], ["K", "1e", 0.5, 0.5, 0], ["Cd", "1f", 0, 0.5, 0.5], ["U", "1g", 0.5, 0, 0.5], ["S", "2m", 0.2387, 0, 0.6996], ["S", "2n", 0.2721, 0.5, 0.2905]], "relaxed_in": "r²SCAN+rVV10", "starting_structure": "a calculated one from the Alexandria database"}, "values": {"magnetic_order": "ferromagnetic", "kind_of_order_is_decided_in_this_method": false, "net_moment_μB_per_formula_unit": 2.0, "magnetisation_T": 0.12, "site_moments_μB": {"U": 1.91, "S1": -0.05, "S2": -0.03}, "with_spin_orbit": {"sizes_of_spin_moments_μB": {"U": 1.8}, "net_spin_moment_μB_per_formula_unit": 1.91}, "without_it_on_the_same_k_points": {"sizes_of_spin_moments_μB": {"U": 1.91}, "net_spin_moment_μB_per_formula_unit": 2.0}, "list_of_orders": [{"order": "spins opposed in none of the U–U pairs at 4.07 Å, all at 6.80 Å and none at 7.68 Å", "energy_meV_per_magnetic_atom": -0.2}, {"order": "spins opposed in none of the U–U pairs at 4.07 Å, all at 6.80 Å and half at 7.68 Å", "energy_meV_per_magnetic_atom": -0.1}, {"order": "spins opposed in none of the U–U pairs at 4.07 Å, half at 6.80 Å and none at 7.68 Å", "energy_meV_per_magnetic_atom": -0.1}, {"order": "spins opposed in none of the U–U pairs at 4.07 Å, all at 6.80 Å and all at 7.68 Å", "energy_meV_per_magnetic_atom": 0.0}, {"order": "parallel spins", "energy_meV_per_magnetic_atom": 0}, {"order": "spins opposed in all of the U–U pairs at 4.07 Å, all at 6.80 Å and none at 7.68 Å", "energy_meV_per_magnetic_atom": 19.9}]}, "ground_state": {"method": "r²SCAN+rVV10", "program": "dft", "energy_above_hull_meV_per_atom": 24}, "notes_on_the_results": {"notes": ["By their coarse meshes of k-points, the list's energies can be several meV off.", "The magnetic order is undecided, since the lowest states are too close to rank with confidence. One of them has opposed spins and no net moment, and the values are for another.", "No state is clearly lower than this one, of those found from 13 collinear starts. The list's distances and energies, per U, are from rougher runs with fewer k-points, on the structure relaxed from parallel spins. With the full k-points, and relaxed only where that promised a gain, the best other state lies 0.1 meV per U lower. That is so slight that parallel spins are shown by convention. In the rougher runs, an opposed order at −0.1 meV per U has a gap in r²SCAN+rVV10 that is 0.06 eV wider than parallel spins'. The list leaves out further states, from 0.0 up."]}}